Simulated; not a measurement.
{"formula": "CrMn2Fe5", "space_group": "I4/mmm", "property": "magnetocrystalline anisotropy and orbital moments", "method": {"name": "r²SCAN with spin–orbit coupling, in the projected form, by second variation, summed by tetrahedra, without the spins' canting", "program": "dft", "known_error": "On 20 ferromagnetic metals in our tests, given their measured structures and orders, it had the measured easy direction for 16 and the anisotropy constant within a factor of two for 10, but another order can reverse its sign. r²SCAN has no unique form for spins that can tilt. On 60 random magnets with small cells, in the DFT code but with smearing, older PAW data and coarser k-meshes, the spin–orbit part in its multicollinear form, which we trust less, differed from the projected form's by a median of 21%, and had the other sign for 6."}, "notes": ["These values belong to the calculated collinear order, which may well not be the real one, and another order would have others.", "The anisotropy field is 2K/M, the magnetic hardness is √(K/μ₀M²), and the bound on the energy product is for a coercivity as large as that field.", "The anisotropy is for 0 K, and includes the dipolar energy. We haven't tested the orbital moments against measurements.", "The remaining notes are on the crystal's structure and ground state.", "r²SCAN puts the magnetic metals Cr, Fe and Co too low in energy beside many of their compounds, so one that has been made can seem unstable, most of all where that element is among its competing phases.", "r²SCAN can give a metal moments that are too large, or that the real one lacks, and can choose the wrong order."], "structure": {"cell": {"a": 5.891, "c": 5.68}, "sites": [["Cr", "2a", 0, 0, 0], ["Mn", "4c", 0, 0.5, 0], ["Fe", "2b", 0, 0, 0.5], ["Fe", "8f", 0.25, 0.25, 0.25]], "relaxed_in": "r²SCAN", "starting_structure": "a calculated one from the Alexandria database"}, "values": {"anisotropy_constant_MJ_per_m3": 1.09, "anisotropy_energy_meV_per_magnetic_atom": 0.083, "easy_axis": "c", "direction_is_clear_of_the_k_point_error": true, "anisotropy_field_T": 1.4, "magnetic_hardness_parameter": 0.61, "bound_on_the_energy_product_kJ_per_m3": 731, "spin_magnetisation_T": 1.92, "orbital_moments_μB": {"spins along c": {"Cr": -0.017, "Mn": 0.009, "Fe1": 0.048, "Fe2": 0.052}, "spins along a": {"Cr": -0.018, "Mn": 0.006, "Fe1": 0.047, "Fe2": 0.051}}}, "ground_state": {"method": "r²SCAN", "program": "dft", "energy_above_hull_meV_per_atom": 163, "magnetic_order": "ferrimagnetic"}, "notes_on_the_results": {"notes": ["In the calculated order, spins are opposed in all of the Cr–Fe2 pairs at 2.52 Å and in none of the Fe1–Fe2 pairs at 2.52 Å. An element's sites are numbered as they come in the structure. The real crystal's pattern can be another.", "Spin–orbit coupling is added to the collinear state by second variation. In r²SCAN the spin moments within atomic spheres are Cr −2.80, Mn 3.10, Fe1 2.73, Fe2 2.75 μB. The magnetic atoms are taken to be those of Cr, Mn, Fe1 and Fe2.", "The easy axis is c. Spins at right angles to it, along a, cost 0.083 meV per magnetic atom more, so K = 1.09 MJ/m³, to within about 0.02 from the k-points and how they are summed.", "In meV per magnetic atom, the energy along a less that along c is made of +0.078 from spin–orbit coupling in second variation with smearing, +0.001 from removing the smearing and +0.004 from the dipolar fields between the atoms (without a sample's shape). Half the change in each element's spin–orbit energy is Cr −0.002, Mn +0.032, Fe +0.047. That splits what two elements cause together equally between them, and would add up to the first part if second order were exact.", "Orbital moments are means over a site's atoms, projected on orthogonalised (Löwdin) atomic orbitals, in second variation, and positive where parallel to the atom's spin.", "The dipolar part is summed over the spin density of the run without spin–orbit coupling. It leaves out each atom's field on itself, taking an atom to be all the points that lie nearest to it.", "In its projected form, r²SCAN sees the spin density only along the direction that is being tested, so a tilt of the spins away from that direction has no exchange field. Symmetry lets the spins cant when they lie along some of these directions. The projected form leaves out the energy of that canting, which can exceed the whole anisotropy, and reverse its sign.", "The finest k-mesh has 4,096 points. The directions' energies are summed on it by tetrahedra, which have no smearing but converge more slowly with the k-mesh. The density, the spin and orbital moments and the elements' shares have a Gaussian smearing of 0.1 eV. The PAW data and the cutoff, of 561 eV, are the defaults of the DFT code."]}, "run_times": {"this_property": ["r²SCAN single point (8 atoms, 8×8×8 k-mesh, spin-polarised): 25 s on 4 vCPUs (Intel Xeon).", "NumPy and SciPy, dipolar sum over the spin density: 4 s on 4 vCPUs (Intel Xeon).", "r²SCAN single point with force-theorem magnetic anisotropy, continued from the converged state (8 atoms, 8×8×8 k-mesh, 16×16×16 k-mesh for the non-self-consistent bands, spin-polarised): 4.0 min on 4 vCPUs (Intel Xeon).", "Together these used 18 vCPU-minutes."]}}